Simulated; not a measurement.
{"formula": "Ca4BiSbN", "space_group": "I4mm", "property": "relaxed structure and formation energy", "method": {"name": "r²SCAN+rVV10", "program": "our DFT code"}, "notes": ["A learned potential took the relaxation's first steps, and DFT finished it. No distortion of lower symmetry was looked for, except any that an order of spins or orbitals brings, so the crystal may be unstable against one.", "The values with spin–orbit coupling rest on a further run, with no atom moved. All the others leave it out. In our tests on six compounds, our DFT code and VASP differed by 0.01 eV per atom on average in the coupling's effect on the formation energy.", "The hull is built from a list of measured and predicted phases of these elements, in the same method. Most of those were relaxed by a learned potential and then loosely by DFT, which in a few left the potential's cell as it was.", "Without spin–orbit coupling, which lowers free atoms of Tl, Pb, Bi and Po, the cohesive energy is too high.", "The states at the Fermi level are averaged over about 0.1 eV.", "A label such as Ca1 counts that element's sites, in the structure's order.", "Our list of phases has no other structure of this formula, so none was compared."], "values": {"formation_energy_eV_per_atom": -1.156, "energy_above_hull_meV_per_atom": 64, "cohesive_energy_eV_per_atom": 3.87, "band_gap_eV": 0.0, "states_at_fermi_level_per_eV_per_atom": 0.4, "unenhanced_sommerfeld_coefficient_mJ_per_K2_per_mol_of_atoms": 0.95, "density_g_per_cm3": 4.57, "volume_Å3_per_atom": 26.19, "magnetic_order": "none", "formation_energy_with_spin_orbit_eV_per_atom": -1.168, "band_gap_with_spin_orbit_eV": 0.0, "states_at_fermi_level_with_spin_orbit_per_eV_per_atom": 0.44, "dimensions_of_bonding": 3, "is_polar": true, "nearest_neighbours_Å": {"Ca–N": 2.39, "Ca–Bi": 3.23, "Ca–Sb": 3.23}, "neighbours": {"Ca1": "1 N at 2.52 Å, 1 Bi at 3.23 Å and 4 Sb at 3.39 Å", "Ca2": "1 N at 2.52 Å, 1 Sb at 3.23 Å and 4 Bi at 3.39 Å", "Ca3": "2 N at 2.39 Å (178° apart), 2 Sb at 3.28 Å and 2 Bi at 3.33 Å", "Bi": "9 Ca (1 at 3.23, 4 at 3.33 and 4 at 3.39 Å)", "Sb": "9 Ca (1 at 3.23, 4 at 3.28 and 4 at 3.39 Å)", "N": "6 Ca (4 at 2.39 and 2 at 2.52 Å) [NCa₆ octahedron]"}, "shortest_distances_of_other_pairs_Å": {"Ca–Ca": 3.38}, "lowest_mixture_of_other_formulas": [{"formula": "Ca3SbN", "space_group": "Pm-3m", "share_of_atoms": 0.714, "formation_energy_eV_per_atom": -1.332, "structure_is_from": "the Materials Project"}, {"formula": "Ca11Bi10", "space_group": "I4/mmm", "share_of_atoms": 0.25, "formation_energy_eV_per_atom": -0.98, "structure_is_from": "the Materials Project"}, {"formula": "CaBi2", "space_group": "Cmcm", "share_of_atoms": 0.036, "formation_energy_eV_per_atom": -0.641, "structure_is_from": "the Materials Project"}], "energy_above_that_mixture_meV_per_atom": 64}, "structure": {"cell": {"a": 4.78, "c": 16.049}, "sites": [["Ca", "2a", 0, 0, 0], ["Ca", "2a", 0, 0, 0.3137], ["Ca", "4b", 0, 0.5, 0.1546], ["Bi", "2a", 0, 0, 0.7987], ["Sb", "2a", 0, 0, 0.5151], ["N", "2a", 0, 0, 0.157]], "relaxed_in": "r²SCAN+rVV10", "before_relaxation": {"source": "a calculated one from the Open Quantum Materials Database", "space_group": "I4mm", "cell": {"a": 4.808, "c": 16.145}, "sites": [["Ca", "2a", 0, 0, 0], ["Ca", "2a", 0, 0, 0.3124], ["Ca", "4b", 0, 0.5, 0.1539], ["Bi", "2a", 0, 0, 0.7988], ["Sb", "2a", 0, 0, 0.5141], ["N", "2a", 0, 0, 0.156]]}}, "notes_on_the_results": {"notes": ["The formation energy is relative to fcc Ca, rhombohedral Bi, rhombohedral Sb and N₂ molecules.", "No lower state came from starting with parallel or opposed spins."], "on_the_method": {"known_error": "On compounds with a large volume per atom in our tests, it missed measured formation enthalpies by 0.06 eV per atom and volumes by 1.7% on average. Its competing phases and elements may have used any of our builds. Put on one zero, their energies agreed within 0.13 meV per atom in nine of ten, but about one magnetic run in fifty ended in another state."}}, "run_times": {"relaxation_and_ground_state": ["The learned potential PET-MAD, first guess at the structure, which DFT may not use (7 atoms): 10 s on 4 vCPUs (AMD EPYC).", "Our DFT code, r²SCAN+rVV10 single point, 7 runs (7 atoms): from 8 s (256 k-points, light settings) to 37 s (512 k-points) on 4 vCPUs, summing to 2.0 min.", "Our DFT code, r²SCAN+rVV10 single point, 3 runs (14 atoms, spin-polarised, light settings): from 10 s (128 k-points) to 17 s (144 k-points) on 16 vCPUs (AMD EPYC), summing to 41 s.", "Our DFT code, r²SCAN+rVV10 relaxation (7 atoms, 243 k-points, 5 steps): 12 s on 16 vCPUs (AMD EPYC).", "Our DFT code, r²SCAN+rVV10 single point with band energies (7 atoms, 243 k-points, bands at 127 k-points): 8 s on 16 vCPUs (AMD EPYC).", "Our DFT code, r²SCAN+rVV10 single point with density of states (7 atoms, 147 k-points, 1,176-point k-mesh for the density of states): 13 s on 16 vCPUs (AMD EPYC).", "Our DFT code, r²SCAN+rVV10+SOC single point with density of states (7 atoms, 147 k-points, 1,176-point k-mesh for the density of states): 48 s on 16 vCPUs (Intel Xeon).", "Together these used 41 vCPU-minutes."]}}